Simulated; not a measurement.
{"formula": "Pb5As3O9Cl", "space_group": "P6_3/m", "property": "effective masses", "method": {"name": "r²SCAN without spin–orbit coupling or phonons, as the bare bands' conductivity masses, averaged over each edge's carriers at 300 K", "program": "The DFT code and BoltzTraP2 26.3.1"}, "notes": ["A carrier's mass is the harmonic mean over directions.", "The distance to the next band is the least at one k-point, among the states within 0.1 eV of the edge.", "Spin–orbit coupling on its heavy atoms can change the masses markedly.", "Coordinates of k are in the reciprocal axes of the conventional cell.", "The remaining notes are on the crystal's structure and ground state.", "The gap in r²SCAN is typically 20 to 30% too narrow, by our tests.", "With spin–orbit coupling a gap in r²SCAN is usually too narrow, so it needn't be nearer the real one than the gap without."], "caution": "Some of these results are doubtful; see the notes after them.", "structure": {"cell": {"a": 10.394, "c": 7.064}, "sites": [["Pb", "4f", "1/3", "2/3", 0.0105], ["Pb", "6h", 0.0387, 0.2666, 0.25], ["As", "6h", 0.0156, 0.6007, 0.25], ["O", "6h", 0.1493, 0.5365, 0.25], ["O", "12i", 0.0954, 0.7243, 0.0603], ["Cl", "2b", 0, 0, 0]], "relaxed_in": "r²SCAN", "starting_structure": "a measured one from the Crystallography Open Database"}, "values": {"electron_mass_mₑ": 0.63, "electron_masses_by_direction_mₑ": {"in the ab plane": 0.68, "along c": 0.55}, "electron_density_of_states_mass_mₑ": 1.3, "effective_density_of_conduction_states_at_300_K_per_cm3": 3.6e+19, "conduction_bottom_at": "M", "distance_to_the_next_conduction_band_eV": 0.2, "hole_mass_mₑ": 4.4, "hole_masses_by_direction_mₑ": {"in the ab plane": 17, "along c": 1.8}, "hole_density_of_states_mass_mₑ": 9.9, "effective_density_of_valence_states_at_300_K_per_cm3": 7.8e+20, "valence_top_at": "near k = (0.01, 0.01, 0.41)", "distance_to_the_next_valence_band_eV": 0.0}, "ground_state": {"method": "r²SCAN", "program": "dft", "energy_above_hull_meV_per_atom": 0, "magnetic_order": "none"}, "notes_on_the_results": {"notes": ["The interpolation failed our checks on a uniform k-mesh of 96 points, so these masses are from one of 324, with any finer points near the band edges.", "The remaining notes are on the crystal's structure and ground state.", "The ground state's band edges weren't searched for again with spin–orbit coupling, so its gap with that may be too wide."], "on_the_method": {"known_error": "We have no test on bands as narrow as its holes', whose masses depend strongly on the functional, and whose real carriers often hop as small polarons."}}, "run_times": {"this_property": ["r²SCAN single point with band energies, 14 runs (36 atoms, 36 k-points): from 15 s (bands at 16 k-points) to 1.9 min (bands at 320 k-points) on 16 vCPUs (AMD EPYC), summing to 18 min.", "r²SCAN single point with band energies, 2 runs (36 atoms, 36 k-points, bands at 1 k-point): 23 to 35 s each on 4 vCPUs (AMD EPYC).", "BoltzTraP2, band interpolation and Boltzmann transport (36 atoms, 11 bands, 586 irreducible k-points): 16 s on 4 vCPUs (AMD EPYC).", "BoltzTraP2, band interpolation and Boltzmann transport (36 atoms, 11 bands, 1,735 irreducible k-points): 75 s on 32 vCPUs (AMD EPYC).", "Together these used 5.4 vCPU-hours."]}}